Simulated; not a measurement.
{"formula": "CuInSe2", "space_group": "I-42d", "property": "sound speeds, the Debye temperature, and rough estimates of the thermal conductivity", "method": {"name": "Christoffel's equation for sound, starting from the crystal as relaxed in r²SCAN+rVV10", "program": "dft", "run_in": "r²SCAN+rVV10", "by_quantity": ["Debye temperature, longitudinal speed of sound, transverse speed of sound: r²SCAN+rVV10, from the elastic constants"], "in_general": "The elastic constants, from strained cells in the ground state's own method, give the speeds and the Debye temperature. Cahill's model gives the conductivity of a glass, and Slack's formula a rough one for the crystal, with no scattering calculated and the anharmonicity guessed from Poisson's ratio. In our test on 51 measured crystals, with r²SCAN's elastic constants, Slack's was typically off by a factor of 2.6, either way. The ground state's own program gives the stresses. Our own scripts fit the elastic constants to them, and apply the published formulas."}, "structure": {"cell": {"a": 5.773, "c": 11.622}, "sites": [["Cu", "4a", 0, 0, 0], ["In", "4b", 0, 0, 0.5], ["Se", "8d", 0.2196, 0.25, 0.125]], "relaxed_in": "r²SCAN+rVV10", "starting_structure": "a measured one from the Crystallography Open Database"}, "values": {"longitudinal_sound_speed_of_a_polycrystal_in_km/s": 4.06, "shear_sound_speed_of_a_polycrystal_in_km/s": 1.99, "Debye_mean_of_the_sound_speeds_in_km/s": 2.21, "highest_sound_speed_in_any_direction_in_km/s": 4.33, "lowest_sound_speed_in_any_direction_in_km/s": 1.52, "acoustic_impedance_of_a_polycrystal_in_MRayl": 23.4, "Debye_temperature_from_the_elastic_constants_in_K": 228, "least_lattice_thermal_conductivity_at_300_K_by_Cahill's_model_in_W/(m_K)": 0.51, "lattice_thermal_conductivity_at_300_K_by_Slack's_formula_in_W/(m_K)": null}, "notes_on_the_results": {"notes": ["Sound, from the elastic constants by the DFT code's r²SCAN+rVV10: in a polycrystal 4.06 km/s lengthwise and 1.99 in shear, from a bulk modulus of 64.6 GPa, a shear modulus of 22.9 GPa and a density of 5.77 g/cm³. Its acoustic impedance is 23.4 MRayl.", "The three waves' speeds in km/s are 3.77, 2.39 and 2.37 along a; 3.80, 2.39 and 2.39 along c. Over all directions they range from 1.52 to 4.33.", "Debye temperature: 228 K, from a mean speed of 2.21 km/s, which is over the single crystal's directions and weights the slowest waves most.", "Cahill's model gives 0.51 W/(m K) at 300 K for the conductivity that its lattice would have as a glass, which is roughly the least that it could have.", "In r²SCAN+rVV10 it is a metal, whose electrons carry and scatter heat, so Slack's estimate is left out."]}, "run_times": {"this_calculation": ["r²SCAN+rVV10 relaxation in a fixed cell for the elastic constants, 4 runs (8 atoms, 12×12×12 k-mesh): from 2.6 min (5 steps) to 7.9 min (6 steps) on 16 vCPUs (Intel Xeon), summing to 24 min."]}}